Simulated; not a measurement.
{"formula": "Y2AgSe", "space_group": "R-3m", "property": "electric field gradients and quadrupole couplings", "method": {"name": "r²SCAN+rVV10", "program": "dft", "known_error": "In our tests on 74 crystals, 83 quadrupole couplings of various elements lay typically 10% from the measured ones, and within 25% four times in five, though small ones can be far off."}, "notes": ["The gradients are for atoms at rest. Vzz is the tensor's principal value of largest size."], "caution": "Some of these results are doubtful; see the notes after them.", "structure": {"cell": {"a": 3.973, "c": 21.914}, "sites": [["Y", "6c", 0, 0, 0.247], ["Ag", "3a", 0, 0, 0], ["Se", "3b", 0, 0, 0.5]], "relaxed_in": "r²SCAN+rVV10", "starting_structure": "a calculated one from the Alexandria database"}, "values": {"sites": {"Y": {"Vzz_1e21_V_per_m2": 0.02}, "Ag": {"Vzz_1e21_V_per_m2": -8.83, "asymmetry": 0.0, "Vzz_axis": "along c"}, "Se": {"Vzz_1e21_V_per_m2": -0.33, "asymmetry": 0.0}}}, "ground_state": {"method": "r²SCAN+rVV10", "program": "dft", "energy_above_hull_meV_per_atom": 93, "magnetic_order": "none"}, "notes_on_the_results": {"notes": ["By Löwdin's projections, Ag's d orbitals hold 9.73 electrons, and dxy + dx²−y² − (dxz + dyz)/2 − dz² is +0.02, with z along the axis of Vzz. These counts move charge from anions to cations, so they compare only between sites with like neighbours, and to about 0.03 electron. A positive imbalance makes Vzz more positive, but uneven p orbitals, which aren't counted, often outweigh it.", "At Y and Se, a coarser mesh of k-points may change the gradient by up to a quarter, or by 0.04 × 10²¹ V/m² where it is small.", "At Y the asymmetry comes out as 0.00. Only Vzz is given as a value, and it shows only that the gradient is near zero, since in a metal so small a one may be mostly the k-mesh's noise.", "The remaining notes are on the crystal's structure and ground state.", "The crystal lies 93 meV per atom above another structure of this formula, one from Alexandria in space group Cmcm."]}, "run_times": {"this_property": ["r²SCAN+rVV10 single point with electric field gradients, 2 runs (4 atoms): 15 s (4,624 k-points) and 19 s (10,976 k-points) on 16 vCPUs (Intel Xeon).", "r²SCAN+rVV10 single point (4 atoms, 2,646 k-points): 39 s on 4 vCPUs (Intel Xeon).", "Together these used 12 vCPU-minutes."]}}